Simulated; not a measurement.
{"formula": "Y4Pt2In5", "space_group": "P2/m", "property": "optical response and colour of a metal", "method": {"name": "r²SCAN", "program": "dft", "known_error": "In our tests on 21 metals, its reflectance near 633 nm missed the measured one by 4 percentage points in the median, but by 19 to 28 in copper, TiN and AuAl₂, and in an earlier test by 38 in VN."}, "notes": ["The spectrum is that of independent particles, without local fields or spin–orbit coupling. The free electrons' damping isn't calculated, but taken as 0.1 eV. The transitions between bands are smeared by 0.1 eV, and their lifetimes, which would smooth peaks and dips, are left out.", "A reflectance is a flat surface's at normal incidence, and the colour is that of its mirror reflection in daylight. They and ε are means over polarisations. The film is free-standing and has that mean ε, and the sunlight is AM1.5G. The sphere is far smaller than the wavelength, and a value for a range is a mean over photon energy. The dip is the lowest clear local minimum from 390 to 750 nm, and its place is only rough.", "The lowest plasmon is taken as the first energy at which ε₁ rises through zero with an ε₂ under 2, or under 5 if that zero is sharp. The strongest peak of energy loss can lie far higher. Over 8 eV ε₁ often grazes zero, so the plasmon can be many eV wide, and another zero could have counted. Its energy hasn't been tested against measurement."], "structure": {"cell": {"a": 7.665, "b": 3.611, "c": 9.73, "beta": 94.23}, "sites": [["Y", "2m", 0.2742, 0, 0.5574], ["Y", "2m", 0.3255, 0, 0.1407], ["Pt", "2n", 0.4276, 0.5, 0.3603], ["In", "1b", 0, 0.5, 0], ["In", "2n", 0.0472, 0.5, 0.3178], ["In", "2n", 0.3228, 0.5, 0.8477]], "relaxed_in": "r²SCAN", "starting_structure": "a calculated one from the Alexandria database"}, "values": {"unscreened_plasma_energy_of_free_electrons_eV": 3.95, "least_unscreened_plasma_energy_over_polarisations_eV": 2.93, "polarisation_of_plasmon_and_onset": "in the direction in which the crystal conducts best", "lowest_plasmon_eV": 12.66, "interband_onset_eV": null, "reflectance_percent": {"450 nm": 48, "550 nm": 54, "633 nm": 56, "650 nm": 57}, "permittivity_at_633_nm": {"ε1": -4.2, "ε2": 15}, "dip_in_reflectance": {"wavelength_nm": 390, "reflectance_percent": 47}, "interband_ε2": {"0.5 eV": 86, "0.75 eV": 49, "1 eV": 35, "1.25 eV": 29, "1.5 eV": 21, "2 eV": 15, "3 eV": 12, "5 eV": 6.9}, "plasmonic_quality_−ε1/ε2_at_633_nm": 0.28, "colour_CIELAB": {"L*": 78, "a*": 0, "b*": 5, "C*": 5}, "sunlight_absorbed_by_an_opaque_piece_percent": 38, "daylight_through_a_10_nm_film_percent": 30, "width_of_hyperbolic_range_eV": 0.0, "absorption_of_a_small_sphere_in_water_um2_per_um3": {"400 to 700 nm": 20, "700 to 1350 nm": 5.2}, "mean_interband_ε2_from_800_to_2500_nm": 40}, "ground_state": {"method": "r²SCAN", "program": "dft", "energy_above_hull_meV_per_atom": 61, "magnetic_order": "none"}, "notes_on_the_results": {"notes": ["The free electrons' plasma energy is 3.95 eV (5.3 along b, 3.3 perpendicular to the ab plane and 2.9 along a). The plasmon is given for light polarised in the direction in which the crystal conducts best. With the transitions between bands, the lowest plasmon lies at 12.66 eV, where that polarisation's ε₁ rises through zero and ε₂, with the free electrons' part, is 0.59.", "For light polarised in the direction in which the crystal conducts best, the ε₂ of the transitions between bands is already over 1 at 0.3 eV, the lowest energy that is looked at, so no onset is given. A clear window, in which it stays under 1 just above the plasmon, is looked for only where the plasmon lies under 5 eV.", "At 633 nm, depending on the polarisation, the reflectance runs from 53 to 58%, a contrast of 5 points.", "The absorption of a small sphere of it in water has no strong, clear peak between 0.5 and 5 eV, but rises to 78 μm² per μm³ by 5 eV. The sphere's plasmon needs ε₁ near −3.5 and a small ε₂.", "From 2.52 eV to 2.88 eV, ε₁ is negative for one polarisation and positive for another, and that is the widest of several such stretches. But to count as hyperbolic it has to be larger in size than ε₂ in both, and no such range is 0.05 eV wide. Within that stretch it comes nearest at 2.72 eV, where ε is −2.5 + 11i along b and 0.31 + 14i at 21° from a."]}, "run_times": {"this_property": ["r²SCAN single point with independent-particle optics (11 atoms, 240 k-points, 120-point k-mesh for the optics, 181 bands, k·p interpolation between the k-points): 60 s on 16 vCPUs (Intel Xeon)."]}}